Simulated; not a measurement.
{"formula": "MgV5O12", "space_group": "P1", "property": "band gap and magnetic moments under pressure", "method": {"name": "r²SCAN+U (U = 1 eV on V), from cells of slightly less and more volume with the shape and atoms relaxed, at 0 K", "program": "dft", "known_error": "In our tests of r²SCAN on nine mostly stiff crystals without moments, the gap's dE/d ln V was on average 1.0 eV from the measured one and its dE/dP 7 meV per GPa, though a soft crystal's error per GPa can be many times that, and those tests say nothing of a magnet's slopes."}, "notes": ["The remaining notes are on the crystal's structure and ground state.", "In our tests on oxides, the gap in r²SCAN with a U missed measured ones by 0.5 eV on average, and was about as often too wide as too narrow.", "r²SCAN+U can choose the wrong magnetic order, or give one to a crystal that really has none."], "caution": "Some of these results are doubtful; see the notes after them.", "values": {"gap_slope_with_pressure_meV_per_GPa": -2.0, "gap_slope_with_log_volume_eV": 0.14, "least_direct_gap_slope_with_log_volume_eV": -0.35, "log_moment_slope_with_log_volume": 0.11, "hydrostatic_bulk_modulus_GPa": 69.1}, "structure": {"cell": {"a": 5.759, "b": 6.671, "c": 6.746, "alpha": 84.26, "beta": 74.37, "gamma": 75.23}, "sites": [["Mg", "1a", 0.0012, 0.0007, -0.0016], ["V", "1a", 0.4837, 0.8338, 0.1691], ["V", "1a", 0.4937, 0.3066, 0.2852], ["V", "1a", 0.5095, 0.705, 0.692], ["V", "1a", 0.9873, 0.1231, 0.4793], ["V", "1a", 0.9985, 0.5304, 0.8775], ["O", "1a", 0.0074, 0.3041, 0.9968], ["O", "1a", 0.1409, 0.9596, 0.2599], ["O", "1a", 0.2041, 0.2918, 0.4303], ["O", "1a", 0.3023, 0.541, 0.7409], ["O", "1a", 0.4032, 0.8793, 0.8807], ["O", "1a", 0.4739, 0.5433, 0.1648], ["O", "1a", 0.5274, 0.8135, 0.4586], ["O", "1a", 0.6072, 0.1014, 0.1226], ["O", "1a", 0.6912, 0.2736, 0.4476], ["O", "1a", 0.8071, 0.5593, 0.7059], ["O", "1a", 0.8736, 0.7256, 0.0451], ["O", "1a", 0.993, 0.9945, 0.7006]], "relaxed_in": "r²SCAN+U (U = 1 eV on V)", "starting_structure": "a calculated one from the Materials Project"}, "ground_state": {"method": "r²SCAN+U", "program": "dft", "energy_above_hull_meV_per_atom": 43, "band_gap_eV": 0.57, "magnetic_order": "ferromagnetic", "kind_of_order_is_decided_in_this_method": false}, "notes_on_the_results": {"notes": ["With 2% less and more volume (steps of 0.02 in ln V), and the shape and atoms relaxed, in the same magnetic order, the pressure changes by +1.43 and −1.33 GPa, which is a bulk modulus of 69.1 GPa. Each 1% of volume changes a by 0.30%, b by 0.31% and c by 0.35%, and the angles too.", "The r²SCAN+U gap changes by −2 meV when squeezed and by +3 meV when stretched, so dE/d ln V is 0.14 eV and dE/dP is −2.0 meV per GPa.", "The least direct gap changes by +9 meV when squeezed and by −5 meV when stretched, so its dE/d ln V is −0.35 eV and its dE/dP is 5.1 meV per GPa. The two sides differ, so that slope is rough.", "The integral of the spin density's size, which is 0.21 μB per atom, changes by −0.23% when squeezed and by +0.20% when stretched, so d ln m/d ln V is 0.11. The net moment doesn't change.", "A slope of under 1 eV in the volume is within the method's error, so even its sign is unsure.", "The remaining notes are on the crystal's structure and ground state.", "The magnetic order is undecided, since the lowest states are too close to rank with confidence.", "The gap depends on the order: in r²SCAN+U and on the same k-points, another state, with opposed spins and no net moment, has a gap that is 0.06 eV wider."]}, "run_times": {"this_property": ["r²SCAN+U relaxation in a fixed cell, 9 runs (18 atoms, 175 k-points, spin-polarised): from 77 s (2 steps) to 4.0 min (8 steps) on 16 vCPUs (AMD EPYC), summing to 28 min.", "r²SCAN+U single point with band energies, 3 runs (18 atoms, 175 k-points, bands at 71 k-points, spin-polarised): 43 to 53 s each on 16 vCPUs (AMD EPYC), summing to 2.3 min.", "Together these used 8.1 vCPU-hours."]}}